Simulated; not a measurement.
{"formula": "SrPtSi2", "space_group": "R-3m", "property": "electric field gradients and quadrupole couplings", "method": {"name": "r²SCAN", "program": "dft", "known_error": "These runs use's own PAW data, which differ from the ground state's."}, "notes": ["The gradients are for atoms at rest. Vzz is the tensor's principal value of largest size. A coupling is the size of eQVzz/h, for the isotope's tabulated quadrupole moment Q (Stone, IAEA, INDC(NDS)-0833, 2021).", "Spin–orbit coupling is left out, which can move the gradients at and beside Pt. In our tests it moved some heavy elements' by next to nothing, and Bi's in Bi₂Se₃ by over half.", "We haven't compared a gradient at Pt with measurement, so the known error doesn't cover it."], "caution": "Some of these results are doubtful; see the notes after them.", "structure": {"cell": {"a": 4.107, "c": 16.993}, "sites": [["Sr", "3a", 0, 0, 0], ["Pt", "3b", 0, 0, 0.5], ["Si", "6c", 0, 0, 0.2091]], "relaxed_in": "r²SCAN", "starting_structure": "a calculated one from the Alexandria database"}, "values": {"sites": {"Sr": {"Vzz_1e21_V_per_m2": 2.1, "asymmetry": 0.0, "isotope": "87Sr", "quadrupole_coupling_size_MHz": 15.5, "highest_NQR_line_MHz": 2.58}, "Pt": {"Vzz_1e21_V_per_m2": 22.2, "asymmetry": 0.0, "Vzz_axis": "along c"}, "Si": {"Vzz_1e21_V_per_m2": -0.06, "asymmetry": 0.0}}}, "ground_state": {"method": "r²SCAN", "program": "dft", "energy_above_hull_meV_per_atom": 58, "magnetic_order": "none"}, "notes_on_the_results": {"notes": ["By Löwdin's projections in the DFT code, Pt's d orbitals hold 8.95 electrons, and dxy + dx²−y² − (dxz + dyz)/2 − dz² is −0.23, with z along the axis of Vzz. These counts move charge from anions to cations, so they compare only between sites with like neighbours, and to about 0.03 electron. A positive imbalance makes Vzz more positive, but uneven p orbitals, which aren't counted, often outweigh it.", "The gradient at Pt is what is left of large parts that cancel.", "At Sr and Si, a coarser mesh of k-points may change the gradient by up to a quarter, or by 0.04 × 10²¹ V/m² where it is small.", "The remaining notes are on the crystal's structure and ground state.", "The crystal's relaxation began in space group C2/m with 4 atoms in the primitive cell, and ended within 0.03 Å of the higher symmetry of space group R-3m.", "Another structure of this formula, one from Alexandria in space group Cmcm, lies 45 meV per atom below the crystal."]}, "run_times": {"this_property": ["r²SCAN single point with electric field gradients (4 atoms, 12,544 k-points): 84 s on 4 vCPUs (Intel Xeon).", "r²SCAN single point with electric field gradients on a coarser k-mesh as a check (4 atoms, 5,324 k-points): 42 s on 4 vCPUs (Intel Xeon).", "r²SCAN single point (4 atoms, 2,916 k-points): 25 s on 4 vCPUs (Intel Xeon).", "Together these used 10 vCPU-minutes."]}}